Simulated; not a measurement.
{"formula": "Bi4V2O11", "space_group": "Cm", "property": "Bader charges", "method": {"name": "r²SCAN, with Bader's analysis of the density", "program": "our DFT code", "known_error": "In our tests on over 100 crystals, our DFT code's and VASP's mean charges of an element differed by 0.01 e in the median, and by about 0.3 e at most, in perchlorates, where our DFT code's match a calculation with all the electrons."}, "notes": ["Sites are numbered by element in the order of the structure's list, and are given only where an element's atoms differ by 0.05 e or more.", "A Bader charge is not an oxidation state: in a salt it's usually smaller, and in an alloy it also counts how the atoms share the space.", "Our own script averages the atoms' charges, and gives any maximum of the density on a bond between two like atoms of a non-metal or metalloid to those atoms.", "The values leave out spin–orbit coupling.", "The remaining notes are on the crystal's structure and ground state.", "With spin–orbit coupling a gap in r²SCAN is usually too narrow, so it needn't be nearer the real one than the gap without."], "caution": "The crystal's structure or ground state is in some doubt; see the notes after the results.", "values": {"mean_charges_e": {"Bi": 2.0, "V": 2.26, "O": -1.14}, "charges_of_unlike_sites_e": {"Bi1": 2.03, "Bi2": 1.96, "O1": -0.98, "O2": -1.16, "O3": -1.0, "O4": -1.11, "O5": -1.22, "O6": -1.24, "O7": -1.1}, "mean_basin_volumes_Å3": {"Bi": 18.7, "V": 7.3, "O": 13.9}}, "structure": {"cell": {"a": 5.679, "b": 15.155, "c": 5.63, "beta": 92.2}, "sites": [["Bi", "4b", 0, 0.1612, 0], ["Bi", "4b", 0.0707, 0.3237, 0.4774], ["V", "2a", 0.0725, 0, 0.5127], ["V", "2a", 0.5022, 0, 0.9422], ["O", "2a", 0.2795, 0, 0.1187], ["O", "2a", 0.3732, 0, 0.6434], ["O", "2a", 0.9185, 0, 0.7547], ["O", "4b", 0.132, 0.3988, 0.9979], ["O", "4b", 0.3007, 0.2471, 0.2247], ["O", "4b", 0.3203, 0.2502, 0.7071], ["O", "4b", 0.4915, 0.4024, 0.3818]], "relaxed_in": "r²SCAN", "starting_structure": "a calculated one from the Materials Project"}, "ground_state": {"method": "r²SCAN", "program": "our DFT code", "energy_above_hull_meV_per_atom": 17, "magnetic_order": "none"}, "notes_on_the_results": {"notes": ["The remaining notes are on the crystal's structure and ground state.", "The crystal's relaxation began in space group P1 with 17 atoms in the primitive cell, and ended within 0.03 Å of the higher symmetry of space group Cm.", "Started from a learned potential's guess instead, DFT relaxes the crystal into another form, with space group P-1 and 14.68 Å³ per atom, which is 6 meV per atom lower.", "Such an estimate is often off by about 10 meV per atom. The estimate rests on a structure that a learned potential relaxed, and DFT didn't.", "Another structure of this formula, one from the Materials Project in space group P2_1/c, lies 11 meV per atom below the crystal.", "Without spin–orbit coupling, a wide gap in r²SCAN of an oxide of Bi is typically within about 10% of the measured edge of absorption."]}, "run_times": {"this_property": ["Our DFT code, r²SCAN single point with Bader charges (17 atoms, 196 k-points): 27 s on 16 vCPUs (AMD EPYC)."]}}